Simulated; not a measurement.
{"formula": "Y3Mg2Pd2CuAl", "space_group": "Amm2", "property": "optical response and colour of a metal", "method": {"name": "r²SCAN", "program": "dft", "known_error": "In our tests on 21 metals, its reflectance near 633 nm missed the measured one by 4 percentage points in the median, but by 19 to 28 in copper, TiN and AuAl₂, and in an earlier test by 38 in VN."}, "notes": ["The spectrum is that of independent particles, without local fields or spin–orbit coupling. The free electrons' damping isn't calculated, but taken as 0.1 eV. The transitions between bands are smeared by 0.1 eV, and their lifetimes, which would smooth peaks and dips, are left out.", "A reflectance is a flat surface's at normal incidence, and the colour is that of its mirror reflection in daylight. They and ε are means over polarisations. The film is free-standing and has that mean ε, and the sunlight is AM1.5G. The sphere is far smaller than the wavelength, and a value for a range is a mean over photon energy.", "The lowest plasmon is taken as the first energy at which ε₁ rises through zero with an ε₂ under 2, or under 5 if that zero is sharp. The strongest peak of energy loss can lie far higher. Over 8 eV ε₁ often grazes zero, so the plasmon can be many eV wide, and another zero could have counted. Its energy hasn't been tested against measurement."], "values": {"unscreened_plasma_energy_of_free_electrons_eV": 3.65, "least_unscreened_plasma_energy_over_polarisations_eV": 2.46, "polarisation_of_plasmon_and_onset": "along a", "lowest_plasmon_eV": 12.46, "interband_onset_eV": null, "reflectance_percent": {"450 nm": 53, "550 nm": 56, "633 nm": 59, "650 nm": 59}, "permittivity_at_633_nm": {"ε1": -5.8, "ε2": 18}, "interband_ε2": {"0.5 eV": 104, "0.75 eV": 57, "1 eV": 33, "1.25 eV": 22, "1.5 eV": 19, "2 eV": 17, "3 eV": 9.7, "5 eV": 5.9}, "plasmonic_quality_−ε1/ε2_at_633_nm": 0.33, "colour_CIELAB": {"L*": 80, "a*": 1, "b*": 4, "C*": 4}, "sunlight_absorbed_by_an_opaque_piece_percent": 37, "daylight_through_a_10_nm_film_percent": 29, "width_of_hyperbolic_range_eV": 0.0, "absorption_of_a_small_sphere_in_water_um2_per_um3": {"400 to 700 nm": 22, "700 to 1350 nm": 6.1}, "mean_interband_ε2_from_800_to_2500_nm": 41}, "structure": {"cell": {"a": 3.946, "b": 12.905, "c": 7.378}, "sites": [["Y", "2a", 0, 0, 0], ["Y", "4d", 0, 0.2019, 0.3605], ["Mg", "4e", 0.5, 0.1191, 0.6896], ["Pd", "4e", 0.5, 0.1625, 0.0749], ["Cu", "2a", 0, 0, 0.5496], ["Al", "2b", 0.5, 0, 0.3341]], "relaxed_in": "r²SCAN", "starting_structure": "a calculated one from the Open Quantum Materials Database"}, "ground_state": {"method": "r²SCAN", "program": "dft", "energy_above_hull_meV_per_atom": 5, "magnetic_order": "none"}, "notes_on_the_results": {"notes": ["The free electrons' plasma energy is 3.65 eV (5.1 along a, 2.5 along b and 2.7 along c). The plasmon is given for light polarised along a, where the crystal conducts best. With the transitions between bands, the lowest plasmon lies at 12.46 eV, where that polarisation's ε₁ rises through zero and ε₂, with the free electrons' part, is 0.67.", "For light polarised along a, the ε₂ of the transitions between bands is already over 1 at 0.3 eV, the lowest energy that is looked at, so no onset is given. A clear window, in which it stays under 1 just above the plasmon, is looked for only where the plasmon lies under 5 eV.", "The absorption of a small sphere of it in water has no strong, clear peak between 0.5 and 5 eV, but rises to 82 μm² per μm³ by 5 eV. The sphere's plasmon needs ε₁ near −3.5 and a small ε₂.", "From 0.3 eV, the lowest energy that is looked at, to 0.44 eV, ε₁ is negative for one polarisation and positive for another. But to count as hyperbolic it has to be larger in size than ε₂ in both, and no such range is 0.05 eV wide. Within that stretch it comes nearest at 0.32 eV, where ε is −225 + 194i along a, 34 + 175i along b and −8.3 + 143i along c."]}, "run_times": {"this_property": ["r²SCAN single point with independent-particle optics (9 atoms, 360 k-points, 180-point k-mesh for the optics, 137 bands, k·p interpolation between the k-points): 2.1 min on 4 vCPUs (AMD EPYC)."]}}